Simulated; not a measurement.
{"formula": "Sr3Ag2Sn4", "space_group": "C2/m", "property": "electric field gradients and quadrupole couplings", "method": {"name": "r²SCAN", "program": "dft", "known_error": "In our tests on 74 crystals, 83 quadrupole couplings of various elements lay typically 10% from the measured ones, and within 25% four times in five, though small ones can be far off."}, "notes": ["The gradients are for atoms at rest. Vzz is the tensor's principal value of largest size. A coupling is the size of eQVzz/h, for the isotope's tabulated quadrupole moment Q (Stone, IAEA, INDC(NDS)-0833, 2021). A site's number counts its element's sites in the structure's order.", "Spin–orbit coupling is left out, which can move the gradients at and beside Sn. In our tests it moved some heavy elements' by next to nothing, and Bi's in Bi₂Se₃ by over half."], "caution": "Some of these results are doubtful; see the notes after them.", "structure": {"cell": {"a": 11.868, "b": 4.85, "c": 9.406, "beta": 104.13}, "sites": [["Sr", "2a", 0, 0, 0], ["Sr", "4i", 0.3715, 0, 0.3084], ["Ag", "4i", 0.3159, 0, 0.6431], ["Sn", "4i", 0.0888, 0, 0.4139], ["Sn", "4i", 0.2908, 0, 0.9337]], "relaxed_in": "r²SCAN", "starting_structure": "a calculated one from the Alexandria database"}, "values": {"sites": {"Sr1": {"Vzz_1e21_V_per_m2": 4.57, "asymmetry": 0.08, "Vzz_axis": "towards a neighbouring Sn", "isotope": "87Sr", "quadrupole_coupling_size_MHz": 33.7, "highest_NQR_line_MHz": 5.61}, "Sr2": {"Vzz_1e21_V_per_m2": 2.15, "asymmetry": 0.18, "Vzz_axis": "along a (along its bonds to Ag and Sn)", "isotope": "87Sr", "quadrupole_coupling_size_MHz": 15.8, "highest_NQR_line_MHz": 2.63}, "Ag": {"Vzz_1e21_V_per_m2": 2.05, "asymmetry": 0.19}, "Sn1": {"Vzz_1e21_V_per_m2": 11.3, "asymmetry": 0.95}, "Sn2": {"Vzz_1e21_V_per_m2": -18.2, "asymmetry": 0.39}}}, "ground_state": {"method": "r²SCAN", "program": "dft", "energy_above_hull_meV_per_atom": 19, "magnetic_order": "none"}, "notes_on_the_results": {"notes": ["At Ag, Sn1 and Sn2, a coarser mesh of k-points may change the gradient by up to a quarter, or by 0.04 × 10²¹ V/m² where it is small.", "Where the asymmetry is near 1, Vzz's sign and axis say little."]}, "run_times": {"this_property": ["r²SCAN single point with electric field gradients, 2 runs (9 atoms): 24 s (768 k-points) and 37 s (1,600 k-points) on 16 vCPUs."]}}